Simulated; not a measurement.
{"formula": "CaBeB2O5", "space_group": "P2_1/c", "property": "Seebeck coefficient against doping and temperature", "of": {"carriers": "holes"}, "method": {"name": "Boltzmann equation at a constant relaxation time, on r²SCAN's bands with spin–orbit coupling", "program": "The DFT code and BoltzTraP2 26.3.1", "known_error": "In our only tests with gaps over 1 eV in r²SCAN, on three oxides and TiCoSb, whose gaps reach 2.2 eV, it fell short of all 14 measured coefficients, typically by a third. Our checks add no k-points between the lines that a note describes, so a value can occasionally be off by several times what they show, above all where many bands cross near an edge, as in a supercell."}, "notes": ["Each mass is that of one parabolic band with as many holes and the same conductivity or Seebeck coefficient.", "The values without an axis are for grains of all orientations side by side. In so low a symmetry the axes are the conductivity's principal ones, which are found anew at each doping and temperature.", "While one sign of carrier conducts, the coefficient depends on how the relaxation time changes with energy, and not on its length. The second set of values has scattering in proportion to the density of states, which in doped crystals missed measurements by more, nearly always falling short, and sometimes had the wrong sign.", "Doping only moves the Fermi level in the static crystal's bands, which is crude at 10²¹ per cm³. Phonon drag and polarons are left out, and whether the crystal can be so doped or so heated isn't calculated.", "The remaining notes are on the crystal's structure and ground state.", "The gap in r²SCAN is typically 20 to 30% too narrow, by our tests."], "caution": "Some of these results are doubtful; see the notes after them.", "values": {"net_doping_per_cm3": [1e+18, 1e+19, 1e+20, 1e+21], "seebeck_coefficient_microvolt_per_K": {"300 K": [759, 561, 363, 171], "600 K": [824, 625, 427, 230], "900 K": [860, 662, 464, 266]}, "seebeck_coefficient_with_scattering_by_density_of_states_microvolt_per_K": {"300 K": [718, 520, 322, 129], "600 K": [795, 597, 399, 204], "900 K": [838, 640, 442, 245]}, "seebeck_coefficient_by_axis_microvolt_per_K": {"best conducting": {"300 K": [742, 544, 346, 154], "600 K": [817, 619, 421, 226], "900 K": [863, 665, 467, 271]}, "second": {"300 K": [781, 583, 385, 188], "600 K": [825, 626, 428, 227], "900 K": [847, 649, 450, 250]}, "third": {"300 K": [765, 567, 370, 188], "600 K": [null, null, null, null], "900 K": [null, null, null, null]}}, "conductivity_over_relaxation_time_1e18_per_ohm_m_s": {"300 K": [0.0038, 0.038, 0.38, 3.5], "600 K": [0.0027, 0.027, 0.27, 2.6], "900 K": [0.0022, 0.022, 0.22, 2.1]}, "conductivity_over_relaxation_time_by_axis_1e18_per_ohm_m_s": {"best conducting": {"300 K": [0.0062, 0.062, 0.61, 5.3], "600 K": [0.004, 0.04, 0.39, 3.6], "900 K": [0.0031, 0.031, 0.31, 3.0]}, "second": {"300 K": [0.0047, 0.047, 0.48, 4.7], "600 K": [0.0038, 0.038, 0.37, 3.6], "900 K": [0.0029, 0.029, 0.29, 2.7]}, "third": {"300 K": [0.00058, 0.0058, 0.058, 0.53], "600 K": [null, null, null, null], "900 K": [null, null, null, null]}}, "fermi_level_below_the_valence_band_top_eV": {"300 K": [-0.18, -0.12, -0.06, 0.01], "600 K": [-0.4, -0.28, -0.16, -0.04], "900 K": [-0.64, -0.46, -0.29, -0.1]}, "conductivity_mass_in_electron_masses": {"300 K": [7.3, 7.3, 7.4, 8.0], "600 K": [10, 10, 10, 11], "900 K": [13, 13, 13, 14]}, "seebeck_mass_in_electron_masses": {"300 K": [7.8, 7.8, 7.8, 7.4], "600 K": [6.5, 6.5, 6.4, 6.2], "900 K": [5.7, 5.7, 5.7, 5.6]}, "highest_power_factor_over_relaxation_time_1e10_W_per_m_K2_s": {"300 K": 10, "600 K": 14, "900 K": 15}, "doping_at_that_power_factor_per_cm3": {"300 K": 1e+21, "600 K": 1e+21, "900 K": 1e+21}, "seebeck_coefficient_at_that_power_factor_microvolt_per_K": {"300 K": 174, "600 K": 230, "900 K": 266}, "gap_of_these_bands_eV": 6.51}, "structure": {"cell": {"a": 5.183, "b": 3.73, "c": 17.171, "beta": 99.62}, "sites": [["Ca", "4e", 0.225, 0.1298, 0.4268], ["Be", "4e", 0.1055, 0.2498, 0.2109], ["B", "4e", 0.2955, 0.5187, 0.5954], ["B", "4e", 0.4032, 0.7336, 0.7874], ["O", "4e", 0.0753, 0.0854, 0.1236], ["O", "4e", 0.16, 0.5358, 0.783], ["O", "4e", 0.2886, 0.7326, 0.5316], ["O", "4e", 0.372, 0.0047, 0.7234], ["O", "4e", 0.4585, 0.6042, 0.3672]], "relaxed_in": "r²SCAN", "starting_structure": "a measured one from the Crystallography Open Database"}, "ground_state": {"method": "r²SCAN", "program": "dft", "energy_above_hull_meV_per_atom": 0, "magnetic_order": "none"}, "notes_on_the_results": {"notes": ["The holes are so heavy that they may hop rather than move in bands, which the calculation assumes.", "The bands have a gap of 6.51 eV, against a gap of 6.51 eV without spin–orbit coupling.", "The sums count the calculated bands' states within 1.2 eV of the band edges, with BoltzTraP2's limit on the Fermi function's argument (fd._FD_XMAX) set to 60. For the second set, our script finds the mean squared velocity at each energy in bins of 0.005 meV, on up to eight randomly shifted k-meshes.", "BoltzTraP2 interpolated the bands from 968 k-points that symmetry leaves distinct, and misses further points near the edges by about 1 meV. The crystal's lattice planes lie up to 16.9 Å apart, so each k-point near a band edge was put on a line of 16 across the zone, at right angles to those planes. As a check, the sums were repeated with lines of half as many, and with a Fourier series that is smoother from one line to the next, each time with other random shifts. That changes the given tables of Seebeck coefficients and conductivities by 5% or less, with a coefficient's size taken as at least 86 μV/K and at most 500. Any that it changes by over 5%, or doesn't give, is null, as is an axis's coefficient wherever its conductivity is. So is any mass or power factor that rests on one, or itself changes by over 10%, or whose best doping isn't settled.", "The highest power factor is sought among the dopings of 10¹⁷ to 10²¹ per cm³ that give the coefficient the carriers' own sign, and leave the Fermi level within 0.5 eV of the gap. At 600 and 900 K it is still rising at one of those limits."]}, "run_times": {"this_property": ["r²SCAN+SOC single point with band energies, 2 runs (36 atoms, 32 k-points): 39 s (bands at 39 k-points) and 66 s (bands at 94 k-points) on 16 vCPUs (AMD EPYC).", "r²SCAN+SOC single point with band energies, 5 runs (36 atoms, 32 k-points): from 1.8 min (bands at 176 k-points) to 10 min (bands at 177 k-points) on 16 vCPUs (Intel Xeon), summing to 20 min.", "BoltzTraP2, band interpolation and Boltzmann transport, 3 runs (36 atoms, 27 bands): from 34 s (488 irreducible k-points) to 75 s (968 irreducible k-points) on 4 vCPUs (AMD EPYC), summing to 3.0 min.", "Together these used 6.0 vCPU-hours."]}}